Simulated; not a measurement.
{"formula": "BiAlF6", "space_group": "R-3", "property": "elastic stiffness", "method": {"name": "r²SCAN, from the stresses under strains of about 1% with the atoms relaxed, at 0 K", "program": "dft", "known_error": "In our tests of r²SCAN on semiconductors and insulators without moments, the bulk modulus was typically 6% from the measured one (167 crystals), and the shear modulus 4%, mostly too high (57)."}, "notes": ["The constants are the independent ones, in Voigt's notation, with x along a and y in the plane of a and b.", "The first three moduli are a polycrystal's, as Hill's means of Reuss's and Voigt's bounds, and they give the sound speeds and the Debye temperature. The hydrostatic bulk modulus is a single crystal's, in the limit of zero pressure. The minimum conductivity is Cahill's estimate of what vibrations alone would carry in the same solid fully disordered, at high temperature, and isn't the crystal's.", "An elastically stable crystal can still have unstable vibrations.", "The values leave out spin–orbit coupling.", "The remaining notes are on the crystal's structure and ground state.", "Without spin–orbit coupling, the gap in r²SCAN of a compound of Pb, Bi or Po can be far wider than the real one, as it is in PbTe and Bi₂Te₃.", "With spin–orbit coupling a gap in r²SCAN is usually too narrow, so it needn't be nearer the real one than the gap without."], "caution": "Some of these results are doubtful; see the notes after them.", "values": {"bulk_modulus_GPa": 21.0, "shear_modulus_GPa": 23.9, "young_modulus_GPa": 52.0, "poisson_ratio": 0.09, "elastically_stable": true, "elastic_constants_GPa": {"C11": 47.0, "C12": -11.3, "C13": 19.0, "C33": 71.4, "C44": 44.9, "C14": -20.7, "C15": -17.6}, "density_g_per_cm3": 5.25, "hydrostatic_bulk_modulus_GPa": 17.8, "bulk_modulus_bounds_GPa": [17.8, 24.3], "shear_modulus_bounds_GPa": [14.8, 33.0], "universal_anisotropy_index": 6.6, "bulk_over_shear_modulus": 0.88, "young_moduli_along_x_y_z_GPa": [25.5, 25.5, 51.2], "linear_compressibilities_along_x_y_z_per_TPa": [28.7, 28.7, -1.26], "longitudinal_sound_speed_km_per_s": 3.17, "transverse_sound_speed_km_per_s": 2.13, "mean_sound_speed_km_per_s": 2.33, "debye_temperature_K": 289, "minimum_lattice_thermal_conductivity_W_per_m_K": 0.72}, "structure": {"cell": {"a": 5.199, "c": 14.19}, "sites": [["Bi", "3a", 0, 0, 0], ["Al", "3b", 0, 0, 0.5], ["F", "18f", 0.0044, 0.2856, 0.5739]], "relaxed_in": "r²SCAN", "starting_structure": "a calculated one from the Alexandria database"}, "ground_state": {"method": "r²SCAN", "program": "dft", "energy_above_hull_meV_per_atom": 52, "magnetic_order": "none"}, "notes_on_the_results": {"notes": ["The crystal is so anisotropic that its polycrystal's moduli are only a rough guide."]}, "run_times": {"this_property": ["r²SCAN relaxation in a fixed cell for the elastic constants, 4 runs (8 atoms, 196 k-points, 4 steps): 7 to 11 s each on 16 vCPUs, summing to 38 s.", "r²SCAN relaxation in a fixed cell for the elastic constants (8 atoms, 196 k-points, 1 step): 8 s on 4 vCPUs (Intel Xeon).", "Together these used 11 vCPU-minutes."]}}